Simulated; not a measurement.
{"formula": "NiPtGa4", "space_group": "P4/mmm", "property": "electric field gradients and quadrupole couplings", "method": {"name": "r²SCAN", "program": "dft", "known_error": "These runs use's own PAW data, which differ from the ground state's."}, "notes": ["The gradients are for atoms at rest. Vzz is the tensor's principal value of largest size. A coupling is the size of eQVzz/h, for the isotope's tabulated quadrupole moment Q (Stone, IAEA, INDC(NDS)-0833, 2021).", "Spin–orbit coupling is left out, which can move the gradients at and beside Pt. In our tests it moved some heavy elements' by next to nothing, and Bi's in Bi₂Se₃ by over half.", "We haven't compared a gradient at Pt with measurement, so the known error doesn't cover it."], "caution": "Some of these results are doubtful; see the notes after them.", "structure": {"cell": {"a": 4.053, "c": 5.883}, "sites": [["Ni", "1a", 0, 0, 0], ["Pt", "1d", 0.5, 0.5, 0.5], ["Ga", "4i", 0, 0.5, 0.2313]], "relaxed_in": "r²SCAN", "starting_structure": "a calculated one from the Alexandria database"}, "values": {"sites": {"Ni": {"Vzz_1e21_V_per_m2": null}, "Pt": {"Vzz_1e21_V_per_m2": -6.19, "asymmetry": 0.0, "Vzz_axis": "along c"}, "Ga": {"Vzz_1e21_V_per_m2": 1.58, "asymmetry": 0.61, "isotope": "69Ga", "quadrupole_coupling_size_MHz": 6.55, "highest_NQR_line_MHz": 3.47}}}, "ground_state": {"method": "r²SCAN", "program": "dft", "energy_above_hull_meV_per_atom": 28, "magnetic_order": "none"}, "notes_on_the_results": {"notes": ["In 10²¹ V/m², Vzz comes out as +0.2 (asymmetry 0.00) at Ni. That isn't given as a value, since it changes much with the k-points.", "By Löwdin's projections in the DFT code, Pt's d orbitals hold 9.00 electrons, and dxy + dx²−y² − (dxz + dyz)/2 − dz² is +0.05, with z along the axis of Vzz. These counts move charge from anions to cations, so they compare only between sites with like neighbours, and to about 0.03 electron. A positive imbalance makes Vzz more positive, but uneven p orbitals, which aren't counted, often outweigh it.", "The gradient at Pt is what is left of large parts that cancel.", "At Ga, a coarser mesh of k-points may change the gradient by up to a quarter, or by 0.04 × 10²¹ V/m² where it is small."]}, "run_times": {"this_property": ["r²SCAN single point with electric field gradients (6 atoms, 3,920 k-points): 34 s on 4 vCPUs (Intel Xeon).", "r²SCAN single point with electric field gradients on a coarser k-mesh as a check (6 atoms, 1,936 k-points): 37 s on 4 vCPUs (Intel Xeon).", "r²SCAN single point (6 atoms, 864 k-points): 19 s on 4 vCPUs (AMD EPYC).", "Together these used 6.0 vCPU-minutes."]}}